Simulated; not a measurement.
{"formula": "Ba2UBe2As4", "space_group": "C2/m", "property": "band gap", "method": {"name": "HSE06, without phonons or spin–orbit coupling", "program": "dft", "known_error": "In our tests HSE06 and r²SCAN disagreed on which magnets are half-metals, as on Co₂MnSi and Co₂FeSi, and we have no test of one spin's gap against measurement."}, "notes": ["The run keeps the crystal's symmetry, so it could miss a gap that needs orbitals or charges to order.", "HSE06 exaggerates a metal's splitting of the spins, and can make a half-metal of one that really has no such gap, or no moments.", "The remaining notes are on the crystal's structure and ground state.", "A partly filled 5f shell has several states in r²SCAN, and a calculation can end in one that is up to 0.1 eV per atom above the lowest, with another gap and another ranking of the magnetic orders. In our tests, r²SCAN's volumes for metals with moments on uranium ran from 4% too small to 7% too large.", "DFT can miss strong correlation in the 5f bands of uranium, so the real states at the Fermi level may be quite different.", "r²SCAN can give a metal moments that are too large, or that the real one lacks, and can choose the wrong order."], "caution": "The crystal's structure or ground state is in some doubt; see the notes after the results.", "structure": {"cell": {"a": 15.195, "b": 4.093, "c": 7.648, "beta": 110.64}, "sites": [["Ba", "4i", 0.1353, 0, 0.5738], ["U", "2a", 0, 0, 0], ["Be", "4i", 0.3252, 0, 0.0197], ["As", "4i", 0.2041, 0, 0.1571], ["As", "4i", 0.4761, 0, 0.2401]], "relaxed_in": "r²SCAN", "starting_structure": "a calculated one from the Alexandria database"}, "values": {"band_gap_eV": 0.0, "gap_of_one_spin_eV": 0.85}, "ground_state": {"method": "r²SCAN", "program": "dft", "energy_above_hull_meV_per_atom": 14, "band_gap_eV": 0.0, "band_gap_with_spin_orbit_eV": 0.0, "magnetic_order": "ferromagnetic", "kind_of_order_is_decided_in_this_method": false}, "notes_on_the_results": {"notes": ["The bands touch, cross or nearly do, so any gap is under 0.05 eV.", "The band edges aren't followed once the gap has closed, so how far the bands overlap or have crossed is unknown.", "It is a half-metal in HSE06: the minority spin has a gap of 0.85 eV, with the Fermi level about 0.6 eV above the gap's lower edge.", "In r²SCAN it isn't a half-metal.", "The remaining notes are on the crystal's structure and ground state.", "The ground state's moments on uranium are the spins alone, without the orbital moments that spin–orbit coupling brings. The real moments on uranium, and their order, may be quite different, and in many such metals they vanish.", "The magnetic order is undecided, since the lowest states are too close to rank with confidence."]}, "run_times": {"this_property": ["HSE06 single point with band energies, 2 runs (9 atoms, 80 k-points, bands at 11 k-points, spin-polarised): 11 to 12 min each on 16 vCPUs.", "PBEsol+U single point, 3 runs (9 atoms, 12 k-points, spin-polarised): 12 s to 2.2 min each on 4 vCPUs (Intel Xeon), summing to 2.6 min.", "PBEsol+U search for the lowest filling of the orbitals (9 atoms, 12 k-points, spin-polarised, light settings): 2.5 min on 4 vCPUs (Intel Xeon).", "Together these used 6.3 vCPU-hours."]}}